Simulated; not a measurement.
{"formula": "KRhH2F8", "space_group": "P-1", "property": "electric field gradients and quadrupole couplings", "method": {"name": "r²SCAN+rVV10", "program": "dft", "known_error": "In our tests on 74 crystals, none a known magnet or with a U, 83 quadrupole couplings lay typically 10% from the measured ones, but small ones can be far off, and in four salts with nearly degenerate d orbitals Fe's Mössbauer splittings were mostly 1.6 to 3 times too large."}, "notes": ["The gradients are for atoms at rest. Vzz is the tensor's principal value of largest size. A coupling is the size of eQVzz/h, for the isotope's tabulated quadrupole moment Q (Stone, IAEA, INDC(NDS)-0833, 2021). A site's number counts its element's sites in the structure's order.", "The gradients are those of the magnetic state, whose order, uneven filling of the orbitals or slight distortion can give a site a gradient or an asymmetry that the structure's symmetry forbids. Where it makes a site's atoms differ, the largest is given. An NQR line leaves out the hyperfine field of that order, which would split it.", "Our tests had no ²H.", "The remaining notes are on the crystal's structure and ground state.", "Without a U, the gap in r²SCAN+rVV10 of a compound with moments on an open d shell can be several times too narrow.", "r²SCAN+rVV10 can choose the wrong magnetic order, or give one to a crystal that really has none."], "caution": "Some of these results are doubtful; see the notes after them.", "values": {"sites": {"K": {"Vzz_1e21_V_per_m2": -2.47, "asymmetry": 0.95, "Vzz_axis": "at 27° to its shortest bond (to F)", "isotope": "39K", "quadrupole_coupling_size_MHz": 3.61, "highest_NQR_line_MHz": 2.06}, "Rh": {"Vzz_1e21_V_per_m2": 18.6, "asymmetry": 0.38}, "H": {"Vzz_1e21_V_per_m2": 3.73, "asymmetry": 0.01, "isotope": "2H", "quadrupole_coupling_size_MHz": 0.258, "highest_NQR_line_MHz": 0.194}, "F1": {"Vzz_1e21_V_per_m2": 14.0, "asymmetry": 0.16}, "F2": {"Vzz_1e21_V_per_m2": 18.5, "asymmetry": 0.47}, "F3": {"Vzz_1e21_V_per_m2": 18.7, "asymmetry": 0.39}, "F4": {"Vzz_1e21_V_per_m2": 22.2, "asymmetry": 0.05}}}, "structure": {"cell": {"a": 4.79, "b": 4.739, "c": 7.482, "alpha": 97.58, "beta": 90.32, "gamma": 110.29}, "sites": [["K", "1a", 0, 0, 0], ["Rh", "1b", 0, 0, 0.5], ["H", "2i", 0.43, 0.6629, 0.2001], ["F", "2i", 0.23, 0.7637, 0.4971], ["F", "2i", 0.2417, 0.2186, 0.331], ["F", "2i", 0.2388, 0.2616, 0.7011], ["F", "2i", 0.3059, 0.6491, 0.0976]], "relaxed_in": "r²SCAN+rVV10", "starting_structure": "a calculated one from the Alexandria database"}, "ground_state": {"method": "r²SCAN+rVV10", "program": "dft", "energy_above_hull_meV_per_atom": 37, "magnetic_order": "antiferromagnetic"}, "notes_on_the_results": {"notes": ["Where the asymmetry is near 1, Vzz's sign and axis say little.", "The remaining notes are on the crystal's structure and ground state.", "The ground state leaves out spin–orbit coupling, which is strong on Rh, and can change or remove the moments, and with them the order and any gap."]}, "run_times": {"this_property": ["r²SCAN+rVV10 single point with electric field gradients (24 atoms, 147 k-points, spin-polarised): 1.9 min on 16 vCPUs (Intel Xeon)."]}}